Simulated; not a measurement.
{"material": "amorphous Si₇₀La₂₅Mg₅ oxynitride with 51% N", "family": "silicate glasses and oxynitrides", "design": {"base": "Si", "second": "Mg", "second_percent": 5, "third": "La", "third_percent": 25, "fourth": null, "fourth_percent": 0, "nitrogen": 51}, "nominal_atomic_percent": {"La": 10.19, "Mg": 2.04, "N": 30.22, "O": 29.03, "Si": 28.52}, "method": "One cell of this glass, which learned potentials quenched from the melt and DFT then relaxed. One cell's values scatter about the glass's. Springs kept the hot anions from pairing. So fast a quench leaves more disorder than a real glass has, and the composition may really crystallise or unmix. VASP then calculated the cells in r²SCAN+rVV10 at one k-point, without spin. A cell counts as relaxed if no force is over 0.15 eV/Å. A learned potential proposes how the ions follow a strain or a field, and directions in which it slides are pinned. That can leave one cell's modulus a fifth too high. The moduli are Voigt's averages, an upper bound. Neighbours are counted within 1.32 times the cation's usual distance to its three nearest anions, and their means are over the cations. The mean bond length averages each kind of bond's median. The formation energy is from the elements' crystals and molecules, whose runs had their own cutoff and k-meshes, with no correction. The electrons' responses are plain r²SCAN's. The spectrum is of independent electrons on a finer mesh, with the empty bands raised by HSE06's shift. Tauc's line is fitted where α is 30,000 to 200,000 per cm, and no gap is given where it ends well below the cells' lowest transitions. The index is at 633 nm, from ε∞ in a finite field, with that spectrum's dispersion.", "check_against_measurements": {"summary": "Against measurements on dense films and bulk glasses of oxides and oxynitrides, this method's mean error, and its root-mean-square error in a change, were: density 1% low and 5% (45 cases); Young's modulus 18% low and 21% (29 cases); index 1% high and 3% (34 cases); dielectric constant κ 3% low and 37% (76 cases); Tauc gap 13% low and 23% (31 cases, and 1 with no value). Over amorphous materials of all sorts, they were 1% high and 2% for 50 bond lengths, and 1% high and 13% for 53 coordination numbers. No formation energy or thermal conductivity was compared.", "properties": {"density": {"bar": "met", "least_change_taken_as_resolved": "12%"}, "Young's modulus": {"bar": "missed, with an error in a change of 21% (23% among films), against a bar of 11% and 64% for predicting no change", "least_change_taken_as_resolved": "26%"}, "refractive index": {"bar": "missed, with an error in a change of 4.1% among films, against a bar of 3.5% and 19% for predicting no change", "least_change_taken_as_resolved": "7%"}, "dielectric constant κ": {"bar": "missed, with an error in a change of 37% (45% among films), against a bar of 15% and 90% for predicting no change", "least_change_taken_as_resolved": "45%"}, "Tauc gap": {"bar": "missed, with an error in a change of 23%, against a bar of 9% and 39% for predicting no change", "least_change_taken_as_resolved": "26%"}, "mean bond length": {"bar": "missed, with an error in a change of 2.7% among films, against a bar of 2% and 22% for predicting no change", "least_change_taken_as_resolved": "4%"}, "mean coordination number": {"bar": "missed, with an error in a change of 13% (15% among films), against a bar of 10% and 69% for predicting no change", "least_change_taken_as_resolved": "17%"}}}, "atoms_in_the_cell": {"La": 10, "Mg": 2, "N": 30, "O": 30, "Si": 29}, "density_g_per_cm3": 4.003, "youngs_modulus_gpa": 137.597, "mean_coordination": 4.78, "mean_bond_length_angstrom": 2.036, "formation_energy_ev_per_atom": -2.184, "static_dielectric_constant": 11.835, "refractive_index": 1.957, "tauc_gap_ev": 4.542, "bulk_modulus_gpa": 105.018, "shear_modulus_gpa": 53.68, "electronic_dielectric_constant": 3.72, "hse06_gap_between_levels_at_gamma_ev": 4.295, "failures": [], "structure_from_the_learned_potential": {"cubic_cell_side_angstrom": 10.933, "positions_angstrom": {"La": [[1.114, 10.523, 4.562], [7.032, 4.772, 0.378], [10.357, 1.943, 10.187], [6.363, 5.349, 7.166], [4.187, 5.073, 3.838], [10.712, 5.067, 1.474], [2.181, 9.317, 8.473], [3.642, 4.88, 10.021], [8.516, 9.028, 4.498], [7.728, 2.312, 3.892]], "Mg": [[8.663, 2.359, 7.336], [0.766, 4.783, 9.273]], "N": [[1.447, 0.351, 10.275], [7.721, 6.16, 9.291], [3.649, 1.702, 0.67], [2.705, 9.631, 1.187], [4.289, 3.765, 7.136], [7.031, 7.138, 3.229], [7.999, 4.859, 4.877], [1.436, 0.769, 2.184], [6.617, 2.371, 7.281], [3.456, 7.417, 10.614], [3.499, 1.037, 8.652], [5.959, 1.152, 9.883], [1.55, 5.509, 0.033], [1.689, 2.686, 6.751], [0.7, 6.147, 3.612], [9.891, 4.313, 10.063], [6.454, 2.28, 1.498], [0.788, 2.336, 4.085], [8.731, 4.459, 7.464], [4.967, 8.745, 1.852], [4.804, 4.51, 1.258], [4.214, 1.227, 5.945], [10.566, 9.976, 0.911], [9.597, 0.675, 2.957], [2.489, 8.413, 3.659], [7.867, 9.465, 2.16], [9.32, 7.427, 0.205], [3.787, 10.918, 3.394], [2.474, 4.971, 5.368], [9.181, 6.961, 6.112]], "O": [[3.903, 2.572, 2.914], [8.367, 4.819, 2.324], [5.692, 10.33, 7.92], [9.589, 0.67, 8.176], [9.737, 2.35, 5.801], [10.446, 6.335, 8.433], [6.709, 7.419, 0.489], [7.495, 8.881, 9.388], [0.835, 7.615, 1.483], [10.504, 8.931, 7.766], [6.41, 0.549, 4.49], [5.82, 3.972, 9.373], [6.198, 7.956, 7.146], [8.071, 9.747, 7.015], [5.694, 3.396, 4.892], [2.21, 5.123, 8.083], [3.583, 8.252, 7.159], [5.006, 9.416, 5.209], [7.826, 2.563, 9.938], [10.597, 2.725, 1.497], [1.854, 2.957, 9.851], [4.979, 6.64, 5.446], [10.049, 10.436, 5.734], [0.878, 8.179, 10.176], [8.415, 0.574, 0.445], [10.809, 4.645, 5.704], [4.444, 9.802, 10.05], [10.733, 8.735, 3.657], [1.914, 10.903, 6.749], [0.894, 7.095, 6.295]], "Si": [[4.894, 0.132, 9.127], [4.801, 8.079, 6.155], [4.794, 2.842, 1.469], [6.669, 8.268, 1.942], [1.872, 7.102, 0.103], [4.019, 8.838, 0.376], [7.907, 7.535, 10.261], [0.323, 2.865, 5.575], [10.606, 8.379, 0.391], [10.441, 7.362, 7.143], [4.886, 0.098, 4.784], [1.303, 10.59, 0.866], [2.633, 1.563, 10.147], [2.807, 1.319, 6.997], [9.619, 10.287, 7.262], [1.012, 7.732, 3.214], [7.098, 1.484, 0.173], [9.064, 10.571, 1.704], [3.124, 1.225, 2.318], [5.211, 2.632, 6.277], [1.066, 5.818, 5.205], [9.155, 5.291, 8.904], [0.044, 1.716, 2.726], [7.801, 5.741, 3.508], [3.534, 9.326, 2.718], [6.855, 9.212, 7.942], [6.426, 2.532, 8.936], [9.174, 5.244, 6.026], [2.69, 4.184, 6.851]]}}, "structure_relaxed_by_dft": {"cubic_cell_side_angstrom": 10.936, "positions_angstrom": {"La": [[1.068, 10.538, 4.553], [7.043, 4.737, 0.387], [10.365, 1.932, 10.181], [6.398, 5.376, 7.195], [4.268, 4.894, 3.998], [10.705, 5.074, 1.485], [2.176, 9.325, 8.466], [3.639, 4.909, 10.161], [8.432, 9.085, 4.505], [7.818, 2.272, 3.888]], "Mg": [[8.681, 2.375, 7.331], [0.812, 4.78, 9.257]], "N": [[1.47, 0.35, 10.269], [7.722, 6.128, 9.32], [3.658, 1.696, 0.672], [2.709, 9.641, 1.194], [4.38, 3.861, 6.816], [7.053, 7.172, 3.248], [7.986, 4.847, 4.896], [1.434, 0.771, 2.18], [6.635, 2.369, 7.287], [3.436, 7.442, 10.602], [3.518, 1.075, 8.639], [5.967, 1.146, 9.887], [1.525, 5.544, 0.046], [1.758, 2.699, 6.7], [0.572, 6.192, 3.62], [9.925, 4.289, 10.051], [6.464, 2.263, 1.509], [0.769, 2.444, 4.027], [8.74, 4.458, 7.475], [4.953, 8.731, 1.866], [4.833, 4.494, 1.321], [4.262, 1.186, 5.943], [10.556, 9.992, 0.881], [9.628, 0.665, 2.951], [2.403, 8.465, 3.671], [7.852, 9.486, 2.134], [9.313, 7.4, 0.221], [3.796, 10.904, 3.406], [2.429, 5.051, 5.355], [9.136, 6.971, 6.143]], "O": [[3.891, 2.539, 2.926], [8.357, 4.835, 2.326], [5.68, 10.332, 7.926], [9.586, 0.679, 8.188], [9.795, 2.338, 5.822], [10.454, 6.337, 8.442], [6.695, 7.397, 0.507], [7.471, 8.864, 9.418], [0.809, 7.638, 1.479], [10.475, 8.947, 7.803], [6.484, 0.437, 4.494], [5.727, 3.95, 9.345], [6.165, 7.947, 7.192], [8.052, 9.747, 7.046], [5.84, 3.172, 4.766], [2.321, 5.074, 8.108], [3.555, 8.247, 7.142], [5.011, 9.372, 5.194], [7.8, 2.599, 9.954], [10.562, 2.726, 1.472], [1.873, 2.975, 9.882], [5.008, 6.63, 5.452], [10.021, 10.43, 5.744], [0.859, 8.204, 10.169], [8.436, 0.59, 0.433], [10.805, 4.67, 5.724], [4.431, 9.817, 10.057], [10.668, 8.779, 3.638], [1.922, 10.907, 6.732], [0.856, 7.146, 6.302]], "Si": [[4.891, 0.141, 9.132], [4.794, 8.062, 6.161], [4.809, 2.818, 1.498], [6.665, 8.268, 1.952], [1.852, 7.141, 0.105], [4.017, 8.845, 0.383], [7.894, 7.512, 10.283], [0.358, 2.903, 5.56], [10.574, 8.39, 0.378], [10.404, 7.383, 7.159], [4.924, 0.059, 4.776], [1.303, 10.59, 0.857], [2.647, 1.569, 10.144], [2.84, 1.31, 6.972], [9.6, 10.29, 7.278], [0.941, 7.763, 3.215], [7.099, 1.48, 0.174], [9.069, 10.573, 1.696], [3.129, 1.188, 2.312], [5.292, 2.579, 6.207], [1.021, 5.878, 5.197], [9.172, 5.28, 8.913], [0.047, 1.737, 2.703], [7.826, 5.769, 3.536], [3.51, 9.314, 2.737], [6.838, 9.208, 7.972], [6.407, 2.529, 8.935], [9.162, 5.252, 6.033], [2.739, 4.219, 6.794]]}}, "run_times": ["melt and quench on the learned potential PET-MAD-S 1.6 (with VASP's single points, to correct its pressure), 6 runs (98 to 103 atoms): 5,868 to 7,700 s each on 4 vCPUs (AMD EPYC).", "r²SCAN+rVV10 relaxation in VASP, 6 runs (98 to 103 atoms): 368 to 2,265 s each on 16 vCPUs (AMD EPYC, Intel Xeon).", "r²SCAN response to a field in VASP, 4 runs (98 to 103 atoms): 1,057 to 2,800 s each on 16 vCPUs (AMD EPYC).", "r²SCAN+rVV10 force constants in VASP, 4 runs (98 to 103 atoms): 508 to 730 s each on 16 vCPUs (AMD EPYC, Intel Xeon).", "r²SCAN+rVV10 elastic constants in VASP, 6 runs (98 to 103 atoms): 832 to 1,467 s each on 16 vCPUs (AMD EPYC, Intel Xeon).", "HSE06 levels in VASP, 4 runs (98 to 103 atoms): 196 to 281 s each on 16 vCPUs (AMD EPYC).", "r²SCAN optical spectrum in VASP, 4 runs (98 to 103 atoms): 460 to 1,094 s each on 16 vCPUs (AMD EPYC, Intel Xeon)."]}